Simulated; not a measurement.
{"film": "hydrogenated amorphous silicon, with 10% H", "gas": "NH₃", "method": "Plane-wave PAW DFT in VASP 6.6.1, at Γ, in fixed periodic cells with one neutral molecule or atom of the gas. The learned potential PET-MAD-S 1.6, with D3, proposed the sites and paths, and chose the optimiser's steps. Any structure here was then relaxed on r²SCAN+rVV10's own forces, with a cutoff of 400 eV and VASP's standard PAW datasets for most non-metals. Those settings also gave the vibrations, and leave multiple bonds such as N₂'s about 1% too long. Energies are single points at those structures, with more accurate datasets and a cutoff of 600 eV, in r²SCAN+rVV10, rev-vdW-DF2, PBE0-D3(BJ) and r²SCAN. The last lacks long-range dispersion, and any of them may prefer another site or path than the first's. Spin is assumed to be absent. Energies have no zero-point or thermal term, unless they say so.", "cells": "The film is modelled by 6 periodic cells, with no surface, which were chosen from 20 for a low energy, a wide gap and few dangling bonds. First learned NEP potentials quenched them from the melt at a median of about 20 K/ps and a chosen density, with springs against gas molecules, and the learned PET-MAD-S 1.6 annealed those. r²SCAN, in an earlier build of our DFT code, then aged each by keeping whichever of over 100 local disturbances lowered it, and r²SCAN+rVV10 relaxed it to zero stress. This case tried 5 of them, with their atoms relaxed again in VASP.", "check_against_measurements": "This case has no verdict of its own. r²SCAN+rVV10's medians, with zero-point energy, were compared with measurements by marks that were set beforehand. For He, Ne, H₂, O₂, Ar and N₂ in plain, melt-quenched amorphous SiO₂ they're 0.07 eV from silica glass's heats of solution on average, and five bind too strongly. That passes the mark of 0.1 eV, but is 64% of their mean size, so it shows little more than that they're small. SiO₂ of ordinary density that was built by bond switching does the same.", "known_errors": "These are in r²SCAN+rVV10, with percentages of the values' mean size. A case's cells scatter by 0.12 eV (33%) on average, as a standard deviation, so a median of five is itself rough. In cells of 22 films, nearly all of light elements, eight k-points, relaxing at the final settings, or single points in a second code (our DFT code) each moved the value by at most 0.006 eV (under 2%) on average, as did eight copies of the cell with one molecule, in the learned potential. A harder search from another seed found a site more than 0.05 eV lower in 1 of 30 cells, by 0.38 eV (57% of that one).", "film_alone": {"atoms_in_a_cell": {"H": 12, "Si": 108}, "density_g_per_cm3": 2.16, "median_gap_at_Γ_eV": {"r²SCAN+rVV10": 1.17, "rev-vdW-DF2": 1.01, "PBE0-D3(BJ)": 2.23, "r²SCAN": 1.18}}, "definitions": "A cell's energy of solution is that of moving one molecule or atom from the vacuum to the lowest site found in that cell, and is negative where it binds. The gas has to stay whole, with no new covalent bond, though it may bind to a metal's ion, and H₂O, NH₃, HF and H₂ to any cation. The potential relaxed it from dozens of starts in each cell, and r²SCAN+rVV10 from the lowest few of those. A real film also has rare sites that cells so small lack, which could hold the first of a gas more tightly. The gas's vibrations are harmonic, with the film held. One whose force constant is negative or under 0.05 eV/Å² is listed as soft, and is raised to that wherever it's used. The film's strain energy is that of its atoms as they stand, with the gas taken away, minus the relaxed film's. Two of the film's atoms count as bonded up to 0.33 Å beyond their covalent radii's sum, but not a metal to a metal, Si or Ge, nor two cations that only share an edge. A bond is listed as broken or made only if their distance also changes by more than 0.5 Å.", "cells_with_a_value": 5, "free_gas_in_r²SCAN+rVV10": {"bonds_Å": [1.017, 1.017, 1.018], "wavenumbers_per_cm": [1030, 1650, 1650, 3460, 3580, 3580]}, "median_energy_of_solution_eV": {"r²SCAN+rVV10": -1.16, "rev-vdW-DF2": -1.02, "PBE0-D3(BJ)": -1.34, "r²SCAN": -0.97}, "methods_with_dispersion_agree": {"on_the_sign": true, "spread_eV": 0.32, "as_a_percent_of_r²SCAN+rVV10's": 28}, "r²SCAN+rVV10's_median_with_the_gas's_zero-point_energy_eV": -1.04, "by_cell": {"cell 1": {"energy_above_the_free_gas_eV": {"r²SCAN+rVV10": -1.16, "rev-vdW-DF2": -1.15, "PBE0-D3(BJ)": -1.34, "r²SCAN": -0.89}, "r²SCAN+rVV10": {"zero-point_energy_above_the_free_gas's_eV": 0.12, "gas's_wavenumbers_per_cm": [130, 150, 180, 420, 740, 760, 1320, 1580, 1590, 3300, 3380, 3400], "gas's_bonds_Å": [1.028, 1.029, 1.03], "nearest_contacts_Å": "H···H 1.88, N···Si 1.94, H···H 2.21, H···H 2.27, H···H 2.41, H···H 2.83", "gas's_Bader_charge": -0.01, "from_its_centre_to_the_untouched_film's_nearest_atom_Å": 2.58, "film's_largest_move_Å": "Si 0.57", "film's_strain_energy_eV": 0.55, "film's_bonds_changed": {"broken": {"Si–Si": 1}}, "gas's_atoms_from_its_centre_Å": "N 0.06 0.02 0.04; H -0.31 -0.88 0.38; H -0.72 0.70 0.09; H 0.26 -0.11 -0.96", "film's_atoms_within_4_Å_of_that_centre": "Si 1.62 0.57 1.04; H -2.28 -0.53 -1.26; H -0.04 -0.96 -2.61; H -2.38 -1.07 1.12; H -0.52 -2.88 1.43; Si 0.64 0.95 3.15; Si 2.29 2.51 -0.22; H 2.66 0.40 -2.37; Si 3.18 -1.10 1.31; H 1.41 -3.37 -0.81; Si -2.79 -0.89 2.55; Si -0.91 2.77 2.56; Si -2.44 2.94 0.68; Si -0.81 -0.78 3.73; Si -1.81 3.06 -1.65; Si 0.46 3.64 -1.39; Si -3.76 -0.27 -1.20; Si -0.81 -0.63 -3.85; Si 0.02 -2.80 2.84"}}, "cell 2": {"energy_above_the_free_gas_eV": {"r²SCAN+rVV10": -0.15, "rev-vdW-DF2": -0.14, "PBE0-D3(BJ)": -0.25, "r²SCAN": 0.12}, "r²SCAN+rVV10": {"zero-point_energy_above_the_free_gas's_eV": 0.1, "gas's_wavenumbers_per_cm": [150, 210, 260, 290, 600, 620, 1210, 1580, 1580, 3280, 3400, 3430], "gas's_bonds_Å": [1.026, 1.026, 1.028], "nearest_contacts_Å": "N···Si 2.13, H···Si 2.63, H···Si 2.63, H···Si 2.73, H···Si 2.83, H···Si 2.86", "gas's_Bader_charge": -0.06, "from_its_centre_to_the_untouched_film's_nearest_atom_Å": 2.37, "film's_largest_move_Å": "Si 0.18", "film's_strain_energy_eV": 0.16, "film's_bonds_changed": "none", "gas's_atoms_from_its_centre_Å": "N 0.00 -0.07 0.01; H -0.94 0.32 0.14; H 0.62 0.42 0.67; H 0.30 0.20 -0.94", "film's_atoms_within_4_Å_of_that_centre": "Si 0.10 -2.16 0.38; Si 2.50 -1.94 0.32; Si -1.04 -1.85 2.40; Si -1.72 -2.46 -1.15; Si -2.52 1.47 -1.62; Si 2.72 2.00 0.47; Si -1.36 3.15 -0.34; Si -3.35 -0.71 -0.92; Si 0.99 3.40 -0.33; Si 3.53 0.00 -0.61; Si -0.74 1.53 -3.25; Si 2.19 1.39 2.69; Si -2.64 -0.07 2.71"}}, "cell 3": {"energy_above_the_free_gas_eV": {"r²SCAN+rVV10": -1.24, "rev-vdW-DF2": -1.02, "PBE0-D3(BJ)": -1.46, "r²SCAN": -1.03}, "r²SCAN+rVV10": {"zero-point_energy_above_the_free_gas's_eV": 0.12, "gas's_wavenumbers_per_cm": ["soft", 150, 170, 410, 760, 770, 1320, 1560, 1590, 3280, 3360, 3400], "gas's_bonds_Å": [1.028, 1.029, 1.032], "nearest_contacts_Å": "H···H 1.87, N···Si 1.94, H···H 2.09, H···H 2.44, H···H 2.68, H···H 2.82", "gas's_Bader_charge": -0.01, "from_its_centre_to_the_untouched_film's_nearest_atom_Å": 2.64, "film's_largest_move_Å": "H 3.04", "film's_strain_energy_eV": 0.64, "film's_bonds_changed": {"broken": {"Si–Si": 2}, "made": {"Si–Si": 2}}, "gas's_atoms_from_its_centre_Å": "N 0.06 0.02 -0.03; H -0.56 0.80 0.25; H -0.50 -0.59 -0.64; H 0.29 -0.52 0.81", "film's_atoms_within_4_Å_of_that_centre": "Si 1.63 0.68 -0.95; H -1.45 2.37 -0.26; H -1.03 -1.69 -2.34; H -1.29 -2.68 0.98; H 0.82 -2.45 2.20; H -2.63 0.38 2.12; Si 2.63 -1.29 -1.93; Si 3.29 1.27 0.57; Si 1.20 2.06 -2.76; Si 2.26 -2.43 1.75; Si -1.36 -0.74 -3.45; Si -0.24 2.10 3.16; Si -2.80 2.38 -0.95; Si 3.13 -0.33 2.24"}}, "cell 4": {"energy_above_the_free_gas_eV": {"r²SCAN+rVV10": -1.16, "rev-vdW-DF2": -0.92, "PBE0-D3(BJ)": -1.46, "r²SCAN": -0.97}, "r²SCAN+rVV10": {"zero-point_energy_above_the_free_gas's_eV": 0.13, "gas's_wavenumbers_per_cm": [150, 180, 190, 470, 780, 800, 1340, 1560, 1580, 3300, 3370, 3410], "gas's_bonds_Å": [1.028, 1.029, 1.029], "nearest_contacts_Å": "N···Si 1.90, H···H 1.98, H···H 2.15, H···H 2.16, H···H 2.20, H···H 2.38", "gas's_Bader_charge": -0.01, "from_its_centre_to_the_untouched_film's_nearest_atom_Å": 1.62, "film's_largest_move_Å": "Si 1.84", "film's_strain_energy_eV": 0.81, "part_of_that_which_stays_once_the_film_is_relaxed_without_the_gas_eV": 0.52, "film's_bonds_changed": {"broken": {"Si–H": 1, "Si–Si": 2}, "made": {"Si–Si": 2}}, "gas's_atoms_from_its_centre_Å": "N 0.02 -0.06 0.02; H -0.96 0.08 0.27; H 0.56 0.72 0.43; H 0.08 0.04 -1.00", "film's_atoms_within_4_Å_of_that_centre": "Si 0.74 -1.67 0.74; H -1.99 -0.34 -1.37; H -0.02 2.11 -1.56; H -2.86 -1.04 0.19; H -2.44 0.67 1.73; H 2.28 1.71 1.73; Si -0.04 -1.57 2.96; Si 3.02 -1.46 0.10; Si -1.98 -0.75 -2.80; H 3.49 -0.19 0.72; Si 0.38 1.98 -3.00; Si -0.09 -3.73 -0.04; Si 0.00 -0.15 -3.79; Si -0.02 0.61 3.78; H -2.62 2.70 -1.08"}}, "cell 5": {"energy_above_the_free_gas_eV": {"r²SCAN+rVV10": -1.26, "rev-vdW-DF2": -1.18, "PBE0-D3(BJ)": -1.26, "r²SCAN": -1.0}, "r²SCAN+rVV10": {"zero-point_energy_above_the_free_gas's_eV": 0.13, "gas's_wavenumbers_per_cm": [170, 180, 210, 400, 760, 780, 1320, 1560, 1580, 3270, 3360, 3390], "gas's_bonds_Å": [1.029, 1.03, 1.031], "nearest_contacts_Å": "H···H 1.85, N···Si 1.94, H···H 1.97, H···H 2.29, H···Si 2.81, H···Si 2.85", "gas's_Bader_charge": -0.03, "from_its_centre_to_the_untouched_film's_nearest_atom_Å": 2.73, "film's_largest_move_Å": "Si 0.76", "film's_strain_energy_eV": 0.53, "film's_bonds_changed": {"broken": {"Si–Si": 1}}, "gas's_atoms_from_its_centre_Å": "N -0.01 0.03 -0.06; H -0.03 0.65 0.77; H -0.69 -0.73 0.11; H 0.92 -0.39 -0.10", "film's_atoms_within_4_Å_of_that_centre": "Si -0.48 1.04 -1.65; H -2.03 -1.77 0.85; H 0.39 2.38 1.60; H 2.59 0.32 1.30; Si 1.21 2.64 -1.47; Si 0.99 -2.22 -2.29; Si 0.00 -0.41 -3.42; Si -2.45 2.16 -1.20; Si 0.45 3.47 0.56; H -2.53 1.82 1.90; H 0.40 -2.42 2.71; Si 3.15 1.31 -1.45; Si -3.31 -1.74 0.04; H 2.90 -1.49 1.93; Si 3.47 1.47 0.90; Si 3.19 -1.00 -2.04; H -0.05 1.36 3.70"}}}, "notes_on_the_results": {"doubts": ["At cell 3's lowest site, the film has settled 0.30 eV below its first form, even with the gas taken out, so that energy counts from the settled film."]}, "run_times": ["r²SCAN+rVV10 relaxation and vibrations of the free gas, in VASP (4 atoms): 650 s on 16 vCPUs (Intel Xeon).", "single points in r²SCAN+rVV10, then rev-vdW-DF2, then r²SCAN, then PBE0-D3(BJ), in VASP, 17 runs (4 to 124 atoms): 165 to 3,772 s each on 16 vCPUs (AMD EPYC, Intel Xeon).", "r²SCAN+rVV10 relaxation of the film alone, in VASP, 13 runs (120 atoms): 241 to 1,939 s each on 16 vCPUs (AMD EPYC, Intel Xeon).", "the search for sites and paths with the learned potential PET-MAD-S 1.6, 5 runs (124 atoms): 5,101 to 12,627 s each on 16 vCPUs (AMD EPYC, Intel Xeon).", "r²SCAN+rVV10 relaxation of the gas at a site, in VASP, 10 runs (124 atoms): 309 to 878 s each on 16 vCPUs (AMD EPYC, Intel Xeon).", "r²SCAN+rVV10 search for the saddle at a top, in VASP, 57 runs (124 atoms): 503 to 6,373 s each on 16 vCPUs (AMD EPYC, Intel Xeon).", "r²SCAN+rVV10 relaxations from both sides of the highest top, in VASP, 5 runs (124 atoms): 1,588 to 6,542 s each on 16 vCPUs (AMD EPYC).", "single points in r²SCAN+rVV10, in VASP, 10 runs (120 atoms): 388 to 801 s each on 16 vCPUs (AMD EPYC, Intel Xeon).", "r²SCAN+rVV10 vibrations of the gas in the held film, in VASP, 10 runs (124 atoms): 1,527 to 3,080 s each on 16 vCPUs (AMD EPYC, Intel Xeon)."]}